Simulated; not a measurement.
{"formula": "NaLaGa4S8", "space_group": "Fddd", "property": "point defect", "of": {"defect": "Mg on La's site", "site": ["La", "8b", 0.125, 0.125, 0.625]}, "method": {"name": "r²SCAN supercell at one k-point, searched from several starting structures in PBEsol, corrected for its size, and set against HSE06's band edges", "program": "VASP 6.6.1, with our DFT code for the band edges and the permittivity, and pydefect 0.10.1 for the correction", "known_error": "Twenty-four acceptors' levels were 0.26 eV from measured ones on average, and mostly too deep; formation energies were 0.5 eV off for Schottky and Frenkel pairs, nearly all in halides, and a like calculation of neutral oxygen vacancies was 0.8 eV off."}, "notes": ["Only the nearest neighbours are listed, so longer bonds may be left out.", "The remaining notes are on the crystal's structure and ground state.", "The gap in r²SCAN is typically 20 to 30% too narrow, by our tests."], "caution": "Some of these results are doubtful; see the notes after them.", "values": {"stable_charges": null, "transition_levels": null, "formation_energy_with_fermi_level_at_valence_band_top_eV": null, "formation_energy_with_fermi_level_in_mid_gap_eV": null}, "structure": {"origin_choice": 2, "cell": {"a": 12.205, "b": 20.365, "c": 20.518}, "sites": [["Na", "16g", 0.125, 0.125, 0.3719], ["La", "8a", 0.125, 0.125, 0.125], ["La", "8b", 0.125, 0.125, 0.625], ["Ga", "32h", 0.0855, 0.3047, 0.2501], ["Ga", "32h", 0.1244, 0.2612, 0.7522], ["S", "32h", 0.0034, 0.3438, 0.4974], ["S", "32h", 0.0022, 0.0016, 0.0838], ["S", "32h", 0.0042, 0.0019, 0.5834], ["S", "32h", 0.0149, 0.0802, 0.751]], "relaxed_in": "r²SCAN", "starting_structure": "a calculated one from the Materials Project"}, "ground_state": {"method": "r²SCAN", "program": "our DFT code", "energy_above_hull_meV_per_atom": 0, "magnetic_order": "none"}, "notes_on_the_results": {"notes": ["Charges from +1 to −1 were calculated, in a supercell of 56 atoms whose images lie 11.9 Å apart. There, at one mean-value k-point, away from Γ, VASP relaxed 13 defect structures with PBEsol, and then, with r²SCAN, the best at each charge that the defect held. A relaxation stops, often at its first step in the second functional, once it is predicted to gain under 4 meV more in the first or 8 meV in the second, and that gain is counted. One that runs out of steps may have up to 50 meV left. The size correction (after Kumagai and Oba) uses a static permittivity of 9.1 to 11.0 by axis. Of two sites it is on the one that is lowest at a charge of −1, by 0.01 eV in PBEsol. Its other charges were started only there, and on another site its levels may differ.", "The band edges are HSE06's, by our DFT code, 3.2 eV apart. Aligned by the mean electrostatic potential, HSE06's valence-band top lies 0.40 eV below r²SCAN's, and its conduction-band bottom 0.25 eV above r²SCAN's, whose gap is 2.58 eV with the supercell's settings. Unless it is said below, a deep level stays put while those edges move, so its depth changes by that edge's shift.", "The defect's levels aren't settled, since at a charge of +1 the whole cell rearranged. Started from the same rearrangement, the perfect supercell gains nothing that matters in PBEsol, so the rearrangement is the defect's own, and reaches too far for this cell.", "The study goes on without counting those runs of the defect, so none of the numbers below is settled. As the Fermi level rises through the gap, the defect's charge goes from 0 to −1. (0/−1) lies 0.77 eV above the valence-band top and 2.45 eV below the conduction-band bottom: its hole traps itself on a pair of S that were 3.80 Å apart. That comes from the closed shell's own orbital, counted from the band edge, which avoids the self-interaction that spreads such a carrier. This level moves with that edge, so HSE06's shift is no part of its depth.", "At a charge of −1, it has 4 S at 2.71 to 2.74 Å, where La had 8 S at 3.04 Å (of which 4 S are now 3.33 Å away), and lies 0.5 Å off the site. At a charge of 0 the defect has the trapped hole. It is shared by two S, which close from 3.80 to 3.03 Å and hold 40% and 36% of its orbital.", "Formation energy, not settled: 1.14 eV with the Fermi level in mid-gap (1.98 eV at the valence-band top and −0.47 eV at the conduction-band bottom), under the conditions of growth that favour the defect most, with chemical potentials, counted from the elements at 0 K, of −3.36 eV for Mg and −6.61 eV for La, in equilibrium with elemental S, solid NaGa₃S₅ (structure by analogy), solid MgGa₂S₄ from the Materials Project and solid NaGaS₂ (structure by analogy). Where the energy is below zero, the defect would form until it had moved the Fermi level.", "At a charge of 0 the defect can capture an electron from the conduction-band bottom, which frees 2.45 eV. Its luminescence isn't settled, since its levels aren't, so these numbers are only for information. The atoms then move, by 8.9 amu^½ Å in mass-weighted distance, and give 0.93 eV to phonons, so the emission peaks at 1.53 eV. Of that relaxation, 0.14 eV is the correction for the cell's size, mostly for the ions' polarisation beyond it. The motion and its forces are only those within the cell. By the forces that set off that motion, the phonons' mean energy is 25 meV, and so the Huang–Rhys factor is 37. That makes the band 0.36 eV wide at half its height in the cold, and 0.54 eV at 300 K. The two states' parabolas cross 0.63 eV up, which is the classical barrier to capture without light. Any error in HSE06's gap passes into these energies.", "At a charge of +1 at least one starting structure didn't settle, or rearranged the whole cell, and is left out. Much of the conduction-band bottom lies on La, whose 4f levels r²SCAN misplaces, so the defect's levels are less sure than usual.", "These further numbers aren't settled. A state at a charge of +1 isn't counted, since the whole cell rearranged. If it is counted, then by r²SCAN's own states, at +1, 0 and −1, without the trapped one, (+1/−1) lies 0.67 eV above the valence-band top."]}, "run_times": {"this_property": ["Our DFT code, r²SCAN single point (56 atoms, 2×2×2 k-mesh): 27 s on 4 vCPUs (AMD EPYC).", "Our DFT code, HSE06 single point (56 atoms, 4 k-points): 2.7 min on 32 vCPUs (Intel Xeon).", "Our DFT code, r²SCAN single point with band energies (56 atoms, 3×3×3 k-mesh, bands at 4 k-points): 14 s on 16 vCPUs (AMD EPYC).", "Our DFT code, r²SCAN DFPT Γ-point phonons, permittivity and Born charges with their ground state (56 atoms, 16 k-points, further k-points of its own for the field's response): 8.1 min on 16 vCPUs (AMD EPYC).", "pydefect, finite-size charge corrections, 24 runs: 1 to 3 s each on 4 vCPUs (AMD EPYC), summing to 51 s.", "Its runs, timed or not, include those on the perfect crystal, and any on an element, but not those behind its hull of competing phases."]}}